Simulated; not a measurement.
{"formula": "PrLuSe3", "space_group": "Cmcm", "property": "relaxed structure and ground state", "method": {"name": "rev-vdW-DF2", "program": "VASP 6.6.1", "in_general": "The crystal is relaxed with density functional theory in VASP, a plane-wave PAW code, using rev-vdW-DF2, a nonlocal van der Waals functional, with spin. DFT starts from a learned potential's guess (PET-MAD or PET-OMat) where that lies near the starting structure, and from the starting structure too where the guess goes far. A few collinear magnetic orders are tried wherever a moment survives, and the relaxation keeps the starting symmetry unless such an order lowers it. All this is at 0 K, for perfectly ordered crystals, without zero-point energy, spin–orbit coupling or a Hubbard U. VASP gives the energies, forces and stresses, and our own optimiser moves the atoms and the cell, with the stress corrected for the finite cutoff.", "caveats": ["Holding 4f in the core can leave false steps in formation energy against La and Lu, which keep it in the valence. We haven't measured them in rev-vdW-DF2. A frozen 4f shell overstates the lanthanides' contraction. In our r²SCAN tests against measured cells, insulators' volumes were typically 2% too large with Pr or Nd and 1 to 2% too small with Dy to Tm, against 0.5% too large with Y, La or Lu.", "Our PAW files hold the 4f electrons of Pr in the core, as those of a trivalent ion, so its 4f moments and levels are left out unless a method treats that shell by name."]}, "notes": ["Pr is calculated as trivalent, with its 4f electrons held in the core, so their moment and levels are left out.", "Holding 4f in the core can leave false steps in formation energy against La and Lu, which keep it in the valence. We haven't measured them in rev-vdW-DF2. A frozen 4f shell overstates the lanthanides' contraction. In our r²SCAN tests against measured cells, insulators' volumes were typically 2% too large with Pr or Nd and 1 to 2% too small with Dy to Tm, against 0.5% too large with Y, La or Lu."], "structure": {"cell": {"a": 4.025, "b": 13.028, "c": 9.94}, "sites": [["Pr", "4c", 0, 0.252, 0.25], ["Lu", "4a", 0, 0, 0], ["Se", "4c", 0, 0.9164, 0.25], ["Se", "8f", 0, 0.3562, 0.5607]], "relaxed_in": "rev-vdW-DF2", "starting_structure": "a measured one from the Crystallography Open Database", "before_relaxation": {"space_group": "Cmcm", "cell": {"a": 4.005, "b": 12.996, "c": 9.865}, "sites": [["Pr", "4c", 0, 0.2518, 0.25], ["Lu", "4a", 0, 0, 0], ["Se", "4c", 0, 0.9135, 0.25], ["Se", "8f", 0, 0.3562, 0.5623]]}}, "values": {"volume_Å3_per_atom": 26.06, "density_g_per_cm3": 7.04, "formation_energy_eV_per_atom": -1.904, "band_gap_eV": 0.39, "least_direct_gap_eV": 0.83, "magnetic_order_without_4f_moments": "none"}, "measured": ["Measured at 193 K: a = 4.005 Å, b = 12.996 Å and c = 9.865 Å (Jin et al., Inorganic Chemistry, 2007; COD 4338939). The relaxed volume is 1.5% larger. In the measured cell, the relaxed fractional coordinates put every atom within 0.04 Å of its measured place."], "notes_on_the_results": {"notes": ["Relaxed PrLuSe₃: space group Cmcm, 10 atoms in the primitive cell, 26.06 Å³ per atom, 7.04 g/cm³", "Neighbours: Pr has 8 Se (2 at 2.94, 4 at 3.10 and 2 at 3.37 Å). Lu has 6 Se (2 at 2.71 and 4 at 2.81 Å) [LuSe₆ octahedron, angles 86 to 94°]. Se1 has 2 Lu at 2.71 Å and 2 Pr at 2.94 Å. Se2 has 2 Lu at 2.81 Å and 3 Pr (2 at 3.10 and 1 at 3.37 Å).", "Formation energy: −1.904 eV per atom, from double hcp Pr (space group P6_3/mmc), hcp Lu (space group P6_3/mmc) and trigonal Se (space group P3_121).", "Magnetism: no moments survive from a start with parallel spins. Pr's 4f moment is left out, since its 4f electrons are held in the core.", "Band gap (rev-vdW-DF2): 0.39 eV, indirect, from Γ to the zone-boundary point k = (0, 1, 0). The least direct gap is 0.83 eV, at a point near k = (0, 0.67, 0). Here k is in the reciprocal axes of the conventional cell."]}, "run_times": {"this_calculation": ["VASP, rev-vdW-DF2 single point, 2 runs (10 atoms): 53 s (24 k-points, spin-polarised, light settings) and 96 s (96 k-points) on 16 vCPUs (Intel Xeon).", "The learned potential PET-OMat, finite-difference Hessian to precondition DFT's relaxation (10 atoms): 6 s on 4 vCPUs (AMD EPYC).", "VASP, rev-vdW-DF2 relaxation (10 atoms, 48 k-points, 3 steps): 2.7 min on 16 vCPUs (Intel Xeon).", "VASP, rev-vdW-DF2 single point with band energies (10 atoms, 96 k-points, bands at 114 k-points): 2.4 min on 16 vCPUs (Intel Xeon).", "Together these used 2.0 vCPU-hours."]}}